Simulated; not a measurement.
{"title": "HBr replacing OH on (*O)₃Si(OH), on amorphous SiO₂ with 4.1 OH per nm², at site 1", "sort": "exchange of an end group", "process": "chemical etching, by neutral molecules or atoms in a vacuum, with no ions, light or solvent", "equation": "(*O)₃Si(OH) + HBr(g) → (*O)₃SiBr + H₂O(g)", "notation": "A star marks an atom that is bound to the rest of the solid, a dot a dangling bond, and (g) one molecule or atom in the gas.", "surface": "amorphous SiO₂ with 4.1 OH per nm². The values are those of this slab's site 1 alone, and a glass's other sites can differ widely, even with the same formula.", "molecules": ["HBr, hydrogen bromide"], "series": [{"series": "A molecule breaks one of a surface atom's bonds (the proton's relay: none; the surface: amorphous SiO₂ with 4.1 OH per nm²; the site: 1; the bond: to OH; the atom's end groups: (OH); the atom's bonds to the solid: 3)", "what_changes": "the etchant", "here": "HBr"}, {"series": "A molecule breaks one of a surface atom's bonds (the etchant: HBr; the proton's relay: none; the atom's end groups: (OH); the atom's bonds to the solid: 3; the kind of bond: an end group's)", "what_changes": "the surface and its site", "here": "amorphous SiO₂ with 4.1 OH per nm²; site 1; (*O)₃Si(OH); bond to OH"}], "method": {"slab": "The slab was cut from a glass that the learned potential PET-MAD-S 1.6 quenched from the melt, and that r²SCAN+rVV10 relaxed to zero stress. Its lower part is held, and the cut bonds there are capped with H or OH. That potential chose which silanols to condense, and annealed the top, and r²SCAN+rVV10 then chose among several forms. For this record DFT relaxed all but the 34 held atoms of the slab's 101 (Si₂₉H₁₂O₆₀), in a periodic cell of 12.05 by 12.04 Å at 91° (1.45 nm²) that is 25 Å high.", "dft": "Plane-wave PAW DFT, with a cutoff of 540 eV (around which the plane waves fade out), the Γ point alone, Gaussian smearing of 0.01 eV and a dipole correction. Each gas is one molecule in a box, at the same cutoff. Structures were converged on r²SCAN+rVV10's own forces, to 0.03 eV/Å unless a doubt says otherwise, by our optimiser, in which a learned potential only chooses the next point. Each energy is then a single point with a search for lower electronic states, magnetic ones included. The values in HSE06-D3(BJ), rev-vdW-DF2, RPBE and ωB97M-V are such single points on r²SCAN+rVV10's structures, and not those methods' own minima or saddles. RPBE has no dispersion term, so can put a state that dispersion binds, as it does a large adsorbed molecule, far too high.", "search": "Paths were searched with the potential PET-MAD (PET-MAD-S 1.6, learned from r²SCAN without spin), with D3(BJ) added. From 1 choice of reacting atoms it relaxed 157 poses with the bonds half made, tried to climb from 9 of them to saddles, and drove the bonds from 16 other starts, and found 18 paths, repeats included. 4 of the lowest paths were then tried in DFT. Each saddle has a negative curvature in DFT, and was followed down on both sides. A lower path, or another reaction altogether, may exist. Any barrier between the gas and the path's start wasn't searched for in DFT. Beside those counts, a second search from 25 new starts, with another learned potential, offered DFT two further paths. ", "clusters": "A value “on a cluster” is the slab's in ωB97M-V, plus the named method's less ωB97M-V's on H5BrO4Si, which is cut from each structure around the reacting atoms, with H on its 3 cut bonds. A gas is its own cluster. Those runs are the DFT code's, all-electron and scalar-relativistic, with the functionals in x2c-TZVPPall with added diffuse functions, and with no counterpoise correction. CCSD(T) is on restricted Hartree–Fock orbitals, with a frozen core and frozen natural orbitals, in x2c-TZVPPall, and MP2 adds the step to x2c-QZVPPall with diffuse functions, without extrapolating. Whatever the cluster leaves out, such as most of a molecule's binding by dispersion, stays the hybrid's. As a test of the cut, the change from r²SCAN+rVV10 to ωB97M-V in the reaction energy differs by 0.06 eV between cluster and slab, or 10% of that value. The lowest product has a cluster of its own, around its reacting atoms and any other changed bonds, which is cut from the surface before the step too. No test of that cut is given.", "zero_point_terms": "They are harmonic, from the vibrations of 8 atoms at and around the reacting bonds, with all the others held.", "warnings": "The optimiser's points go through the program's interface for dynamics, which can warn of a trajectory's energy whenever the search jumps to an unrelated structure. A real change of electronic state at a given structure shows against its single point, and is then listed as a doubt."}, "known_errors": ["Where 17 saddles from the same search were set against experiments, mostly for small molecules on silicon and metals, r²SCAN+rVV10's energy from the gas was off by 0.38 eV on average (70% of their mean size), and too low in 16. Against seven measured activation energies of eliminations from silanes, halodisilanes and germanes in the gas, r²SCAN+rVV10 with zero-point terms was off by 0.18 eV on average (8%), and missed our mark on the changes between like reactions (0.28 eV off, or about 100% of their mean size). On those molecules ωB97M-V (7%) and CCSD(T) (5%) met our marks. The highest step of one atom's removal didn't predict the measured activation energies of eight whole etches of Si and SiO₂, and missed our mark. Three of those, all by halogens or their atoms, had a stage for which no path to a stable product was found, and the other five were off by 0.8 eV on average (about 80%).", "In a random 44 steps with a whole barrier, a harder search from another seed moved that by a mean 0.04 eV (3%), and lowered no highest saddle by over 0.05 eV, but in two it found only a barrier 0.3 or 0.5 eV (5 or 48%) higher. Of eight with a partial or stray path, it lowered one by 1.05 eV (75% of those barriers' mean). Of 11 with no barrier, it gave a saddle in one. ", "Energies are electronic ones, extrapolated to no smearing, with no zero-point, thermal or entropy terms and no spin–orbit coupling. They hold for this slab and coverage, and the slab's size wasn't varied for this case."], "doubts": ["This is one patch of 1.5 nm² of one glass, whose sites differ from each other and from other patches'. It has strained small rings, and hollows about 5 Å deep.", "Some of these results are doubtful; see the notes after them."], "reacting_bonds": {"mechanism_searched": "The reacting Si atom gains Br, and the O atom from which it parts gains H.", "site_and_mechanism": "directly", "bonds_to_form": ["Si74–Br102", "O98–H103"], "bonds_to_break": ["Br102–H103", "Si74–O98"]}, "outcome": "One saddle was found on the path. The step's largest rise is from the path's start to the products apart. ", "values": [{"quantity": "barrier, for a part of the step", "definition": "The energy of the saddle less that of the path's start.", "eV": {"r²SCAN+rVV10": 0.97, "CCSD(T) on a cluster": 1.07, "HSE06-D3(BJ)": 0.97, "rev-vdW-DF2": 0.95, "RPBE": 1.04, "ωB97M-V": 0.95}, "agreement": "The slab's 4 methods with dispersion span 0.02 eV, or 2% of r²SCAN+rVV10's value.", "zero_point_term_to_add_eV": {"r²SCAN+rVV10": 0.09}}, {"quantity": "saddle's energy from the gas, for a part of the step", "definition": "The energy of the saddle less that of the reactants apart. It's negative where the saddle lies below the gas's level.", "eV": {"r²SCAN+rVV10": 0.47, "CCSD(T) on a cluster": 0.73, "HSE06-D3(BJ)": 0.49, "rev-vdW-DF2": 0.51, "RPBE": 0.93, "ωB97M-V": 0.59}, "agreement": "The slab's 4 methods with dispersion agree on the sign, and span 0.12 eV, or 26% of r²SCAN+rVV10's value. RPBE, without dispersion, has the same sign as r²SCAN+rVV10.", "zero_point_term_to_add_eV": {"r²SCAN+rVV10": 0.14}}, {"quantity": "reverse barrier, for a part of the step", "definition": "The energy of the saddle less that of the path's end.", "eV": {"r²SCAN+rVV10": 0.46, "CCSD(T) on a cluster": 0.68, "HSE06-D3(BJ)": 0.57, "rev-vdW-DF2": 0.51, "RPBE": 0.77, "ωB97M-V": 0.58}, "agreement": "The slab's 4 methods with dispersion span 0.12 eV, or 26% of r²SCAN+rVV10's value.", "zero_point_term_to_add_eV": {"r²SCAN+rVV10": 0.02}}, {"quantity": "largest rise", "definition": "Each method's own largest rise from one state to a later one, between the reactants and the products, among the states that it calculated. In r²SCAN+rVV10 it's from the path's start to the products apart.", "eV": {"r²SCAN+rVV10": 1.09, "CCSD(T) on a cluster": 1.07, "HSE06-D3(BJ)": 1.01, "rev-vdW-DF2": 1.04, "RPBE": 1.04, "ωB97M-V": 0.95}, "agreement": "The slab's 4 methods with dispersion span 0.14 eV, or 13% of r²SCAN+rVV10's value.", "zero_point_term_to_add_eV": {"r²SCAN+rVV10": -0.02}}, {"quantity": "adsorption energy", "definition": "The energy of the path's start less that of the reactants apart. It's negative where the gas binds, before it reacts. Only places near the reacting sites were searched.", "eV": {"r²SCAN+rVV10": -0.49, "CCSD(T) on a cluster": -0.34, "HSE06-D3(BJ)": -0.48, "rev-vdW-DF2": -0.44, "RPBE": -0.12, "ωB97M-V": -0.35}, "agreement": "The slab's 4 methods with dispersion agree on the sign, and span 0.14 eV, or 29% of r²SCAN+rVV10's value. RPBE, without dispersion, has the same sign as r²SCAN+rVV10.", "zero_point_term_to_add_eV": {"r²SCAN+rVV10": 0.05}}, {"quantity": "reaction energy", "definition": "The energy of the products apart less that of the reactants apart. It's negative where the step releases energy. The surface after was relaxed from this path's last intermediate, and may not be in its lowest form.", "eV": {"r²SCAN+rVV10": 0.6, "CCSD(T) on a cluster": 0.57, "HSE06-D3(BJ)": 0.53, "rev-vdW-DF2": 0.6, "RPBE": 0.58, "ωB97M-V": 0.54}, "agreement": "The slab's 4 methods with dispersion agree on the sign, and span 0.07 eV, or 12% of r²SCAN+rVV10's value. RPBE, without dispersion, has the same sign as r²SCAN+rVV10.", "zero_point_term_to_add_eV": {"r²SCAN+rVV10": 0.03}}, {"quantity": "reaction energy to the lowest product found", "definition": "The same equation's energy, to the lowest product found, which was built from another halogen's product of this step, and relaxed by DFT. No path to that product is given. This case's series take this value. Its route or site: directly. In it Si74 is bonded to O77, O78, O63 and Br102; Br102 is bonded to Si74.", "eV": {"r²SCAN+rVV10": 0.53, "CCSD(T) on a cluster": 0.54, "HSE06-D3(BJ)": 0.42, "rev-vdW-DF2": 0.5, "RPBE": 0.45, "ωB97M-V": 0.51}, "agreement": "The slab's 4 methods with dispersion agree on the sign, and span 0.11 eV, or 21% of r²SCAN+rVV10's value. RPBE, without dispersion, has the same sign as r²SCAN+rVV10."}, {"quantity": "reaction energy before anything leaves", "definition": "The energy of the path's end less that of the reactants apart.", "eV": {"r²SCAN+rVV10": 0.01, "CCSD(T) on a cluster": 0.04, "HSE06-D3(BJ)": -0.08, "rev-vdW-DF2": 0.0, "RPBE": 0.16, "ωB97M-V": 0.02}, "agreement": "The slab's 4 methods with dispersion lie on both sides of zero, and span 0.10 eV.", "zero_point_term_to_add_eV": {"r²SCAN+rVV10": 0.12}}, {"quantity": "desorption energy of what leaves", "definition": "The energy of the products apart less that of the path's end. It includes the surface's relaxation afterwards, and no barrier to it was searched for.", "eV": {"r²SCAN+rVV10": 0.59, "CCSD(T) on a cluster": 0.53, "HSE06-D3(BJ)": 0.61, "rev-vdW-DF2": 0.61, "RPBE": 0.43, "ωB97M-V": 0.52}, "agreement": "The slab's 4 methods with dispersion agree on the sign, and span 0.09 eV, or 15% of r²SCAN+rVV10's value. RPBE, without dispersion, has the same sign as r²SCAN+rVV10.", "zero_point_term_to_add_eV": {"r²SCAN+rVV10": -0.08}}], "notes": ["Where two minima follow each other on the path, the saddle between them wasn't located. They can differ in conformation or in bonding.", "No rate is given, since the barrier or the vibrations that were calculated don't support one."], "states": {"about": "All of these are r²SCAN+rVV10's, unless a key names another method. An atom's number is its place in the cell, and a bonded neighbour is any atom within about 1.3 times the sum of the covalent radii, which at a saddle can be a mere contact. Energies count from the surface before the step, with any arriving gas far away. An imaginary wavenumber is from DFT's curvature along a direction that the optimiser's model gave, so its size is a lower limit. Stiff vibrations are the harmonic ones above 1300 cm⁻¹, of the atoms around the reacting bonds alone. A slab's gap and edges are those of the whole thin slab at its k-points, surface states and underside included, so they aren't the material's own. Where a molecule has no bound empty level, its LUMO is a state of its box. The dipole is the whole cell's, and is positive where its positive end is on top.", "in_order": [{"state": "the surface before the step", "is": "a minimum", "lengths_Å": {"Si74–O98": 1.59}, "stiff_vibrations_per_cm": [3478], "bonded_neighbours_Å": {"Si74": "O98 1.59, O77 1.61, O78 1.64, O63 1.65", "O98": "H99 0.98, Si74 1.59"}, "bader_charges_e": {"Si74": 3.35, "O98": -1.49}, "gap_eV": {"r²SCAN+rVV10": 6.22, "HSE06-D3(BJ)": 7.34}, "band_edges_from_the_vacuum_eV": {"r²SCAN+rVV10": {"highest_filled": -8.15, "lowest_empty": -1.93}, "HSE06-D3(BJ)": {"highest_filled": -9.09, "lowest_empty": -1.75}}, "dipole_e_Å": -0.49}, {"state": "the arriving gas", "is": "a molecule of HBr", "lengths_Å": {"Br102–H103": 1.42}, "stiff_vibrations_per_cm": [2637], "bonded_neighbours_Å": {"Br102": "H103 1.42", "H103": "Br102 1.42"}, "bader_charges_e": {"Br102": -0.13, "H103": 0.13}, "homo_lumo_gap_eV": {"r²SCAN+rVV10": 6.8, "HSE06-D3(BJ)": 7.31}}, {"state": "the path's start", "is": "a minimum", "energy_eV": -0.49, "lengths_Å": {"Si74–Br102": 4.1, "O98–H103": 1.59, "Br102–H103": 1.5, "Si74–O98": 1.62}, "stiff_vibrations_per_cm": [1805, 3166], "bonded_neighbours_Å": {"Si74": "O77 1.61, O98 1.62, O78 1.63, O63 1.64", "O98": "H99 0.99, Si74 1.62", "Br102": "H103 1.50", "H103": "Br102 1.50"}, "bader_charges_e": {"Si74": 3.35, "O98": -1.46, "Br102": -0.36, "H103": 0.32, "sum over the atoms from the gas": -0.03}, "gap_eV": {"r²SCAN+rVV10": 5.7, "HSE06-D3(BJ)": 6.5}, "dipole_e_Å": -0.69}, {"state": "the saddle", "is": "a saddle", "energy_eV": 0.47, "lengths_Å": {"Si74–Br102": 2.72, "O98–H103": 0.99, "Br102–H103": 2.22, "Si74–O98": 1.79}, "angles_deg": {"H103–Br102–Si74": 54, "O98–Si74–Br102": 75, "Br102–H103–O98": 119, "Si74–O98–H103": 106}, "imaginary_wavenumber_per_cm": 84, "stiff_vibrations_per_cm": [1648, 2497, 3395], "bonded_neighbours_Å": {"Si74": "O77 1.61, O78 1.64, O63 1.66, O98 1.79, Br102 2.72", "O98": "H103 0.99, H99 1.04, Si74 1.79", "Br102": "Si74 2.72", "H103": "O98 0.99"}, "bader_charges_e": {"Si74": 3.25, "O98": -1.36, "Br102": -0.69, "H103": 0.63}, "gap_eV": {"r²SCAN+rVV10": 4.91, "HSE06-D3(BJ)": 5.67}, "dipole_e_Å": -0.65}, {"state": "intermediate 1", "is": "a minimum", "energy_eV": 0.33, "lengths_Å": {"Si74–Br102": 2.38, "O98–H103": 0.97, "Br102–H103": 2.71, "Si74–O98": 1.95}}, {"state": "intermediate 2", "is": "a point with small forces, and perhaps no true minimum", "energy_eV": 0.53, "lengths_Å": {"Si74–Br102": 2.2, "O98–H103": 0.96, "Br102–H103": 3.54, "Si74–O98": 3.19}, "stiff_vibrations_per_cm": [1653, 3717, 3866], "bonded_neighbours_Å": {"Si74": "O77 1.61, O63 1.63, O78 1.63, Br102 2.20", "O98": "H103 0.96, H99 0.97", "Br102": "Si74 2.20", "H103": "O98 0.96"}, "bader_charges_e": {"Si74": 3.24, "O98": -1.17, "Br102": -0.72, "H103": 0.56}, "gap_eV": {"r²SCAN+rVV10": 5.28, "HSE06-D3(BJ)": 6.37}, "dipole_e_Å": -0.35}, {"state": "the path's end", "is": "a minimum", "energy_eV": 0.01, "lengths_Å": {"Si74–Br102": 2.19, "O98–H103": 0.97, "Br102–H103": 5.28, "Si74–O98": 5.43}, "stiff_vibrations_per_cm": [1641, 3746, 3862], "bonded_neighbours_Å": {"Si74": "O77 1.61, O78 1.63, O63 1.63, Br102 2.19", "O98": "H99 0.96, H103 0.97", "Br102": "Si74 2.19", "H103": "O98 0.97"}, "bader_charges_e": {"Si74": 3.25, "O98": -1.17, "Br102": -0.71, "H103": 0.6}, "gap_eV": {"r²SCAN+rVV10": 6.07, "HSE06-D3(BJ)": 7.19}, "dipole_e_Å": -0.58}, {"state": "the surface after the step", "is": "a minimum", "lengths_Å": {"Si74–Br102": 2.19}, "bonded_neighbours_Å": {"Si74": "O77 1.61, O78 1.63, O63 1.64, Br102 2.19", "Br102": "Si74 2.19"}, "bader_charges_e": {"Si74": 3.25, "Br102": -0.72}, "gap_eV": {"r²SCAN+rVV10": 5.67, "HSE06-D3(BJ)": 6.46}, "band_edges_from_the_vacuum_eV": {"r²SCAN+rVV10": {"highest_filled": -7.33, "lowest_empty": -1.66}, "HSE06-D3(BJ)": {"highest_filled": -7.95, "lowest_empty": -1.49}}, "dipole_e_Å": -0.26}, {"state": "the leaving gas", "is": "a molecule of H₂O", "lengths_Å": {"O98–H103": 0.96}, "stiff_vibrations_per_cm": [1642, 3810, 3913], "bonded_neighbours_Å": {"O98": "H103 0.96, H99 0.96", "H103": "O98 0.96"}, "bader_charges_e": {"O98": -1.13, "H103": 0.57}, "homo_lumo_gap_eV": {"r²SCAN+rVV10": 7.22, "HSE06-D3(BJ)": 7.97}}]}, "structures": {"about": "Positions in Å of the reacting groups and the atoms that hold them, with the vacuum along +z. The minima and saddles are r²SCAN+rVV10's. The slab is periodic in its plane, so two bonded atoms may be printed a cell apart.", "the path's start": "O63 7.14 2.77 13.52; Si74 7.41 1.84 14.84; O77 6.24 0.74 14.95; O78 8.77 0.94 14.83; O98 7.38 2.80 16.14; H99 7.55 3.76 15.95; Br102 9.76 2.68 18.08; H103 8.56 2.64 17.20", "the saddle": "O63 7.14 2.73 13.51; Si74 7.35 1.86 14.91; O77 6.18 0.76 15.04; O78 8.68 0.95 14.60; O98 6.58 3.23 15.78; H99 7.19 4.07 15.66; Br102 8.36 1.78 17.44; H103 6.65 3.02 16.74", "the path's end": "O63 7.20 2.84 13.51; Si74 7.41 1.88 14.81; O77 6.16 0.86 14.88; O78 8.74 0.94 14.83; O98 2.71 4.52 15.43; H99 3.33 5.23 15.61; Br102 7.43 3.11 16.63; H103 2.78 4.36 14.48"}, "notes_on_the_results": {"doubts": ["Si74–O98 parted between intermediate 1 and intermediate 2, where no saddle was located, so the saddles given are those of other parts of the step.", "On a stretch with no located saddle, a chain of DFT points rose 0.06 eV further than to any saddle that is given, so a higher saddle may lie there.", "Another proposed path, which might be lower, came to nothing in DFT. The path has a hump, at which no saddle was found."]}, "run_times": ["search for the step's paths with the learned potential PET-MAD and D3(BJ) (103 atoms): 2,464 s on 16 vCPUs (Intel Xeon).", "starts for a second search with the learned potential PET-MAD and D3(BJ) (103 atoms): 565 s on 8 vCPUs (AMD EPYC).", "searches for saddles and their ends with a learned potential, and not DFT (103 atoms): 28 s on one shared H100.", "single points on a second search's paths with the learned potential PET-MAD and D3(BJ) (103 atoms): 189 s on 4 vCPUs (AMD EPYC).", "r²SCAN+rVV10 relaxation, with the learned potential PET-MAD choosing the steps, 10 runs (100 to 103 atoms): 41 to 180 s each on 16 vCPUs (AMD EPYC, AMD EPYC 9755, Intel Xeon, Intel Xeon 6975P-C).", "r²SCAN+rVV10 single point, with a search for lower electronic states, 20 runs (100 to 103 atoms): 40 to 100 s each on 16 vCPUs (AMD EPYC, AMD EPYC 9755, Intel Xeon, Intel Xeon 6975P-C).", "r²SCAN+rVV10 relaxation of a molecule in the DFT code, with the learned potential PET-MAD choosing the steps, 3 runs (2 to 3 atoms): 13 to 26 s each on 8 vCPUs (AMD EPYC).", "r²SCAN+rVV10 single point of a molecule in the DFT code, with a search for lower electronic states, 3 runs (2 to 3 atoms): 13 to 21 s each on 8 vCPUs (AMD EPYC).", "r²SCAN+rVV10 search for saddles and their ends in the DFT code, with the learned potential PET-MAD choosing the steps (103 atoms): 5,747 s on 16 vCPUs (AMD EPYC).", "rev-vdW-DF2 single point, with a search for lower electronic states, 3 runs (100 to 103 atoms): 34 to 59 s each on 16 vCPUs (AMD EPYC, AMD EPYC 9755, Intel Xeon 6975P-C).", "RPBE single point, with a search for lower electronic states, 3 runs (100 to 103 atoms): 28 to 44 s each on 16 vCPUs (AMD EPYC, AMD EPYC 9755, Intel Xeon 6975P-C).", "HSE06-D3(BJ) single point, with a search for lower electronic states, 2 runs (100 to 103 atoms): 13 to 14 s each on one H100.", "ωB97M-V single point, with a search for lower electronic states, 3 runs (100 to 103 atoms): 22 to 30 s each on one H100.", "rev-vdW-DF2 single point of a molecule in the DFT code, with a search for lower electronic states, 3 runs (2 to 3 atoms): 11 to 18 s each on 8 vCPUs (AMD EPYC, Intel Xeon).", "RPBE single point of a molecule in the DFT code, with a search for lower electronic states, 3 runs (2 to 3 atoms): 5 to 12 s each on 8 vCPUs (AMD EPYC).", "HSE06-D3(BJ) single point of a molecule in the DFT code, with a search for lower electronic states, 3 runs (2 to 3 atoms): 13 to 19 s each on 8 vCPUs (AMD EPYC, Intel Xeon).", "ωB97M-V single point of a molecule in the DFT code, with a search for lower electronic states, 3 runs (2 to 3 atoms): 32 to 52 s each on 8 vCPUs (AMD EPYC).", "HSE06-D3(BJ) single point, with a search for lower electronic states (101 atoms): 22 s on one H200.", "rev-vdW-DF2 single points on 5 structures in the DFT code, with a search for lower electronic states (103 atoms): 200 s on 16 vCPUs (AMD EPYC).", "RPBE single points on 5 structures in the DFT code, with a search for lower electronic states (103 atoms): 136 s on 16 vCPUs (AMD EPYC).", "HSE06-D3(BJ) single points on 5 structures in the DFT code, with a search for lower electronic states (103 atoms): 65 s on one H200.", "ωB97M-V single points on 5 structures in the DFT code, with a search for lower electronic states (103 atoms): 107 s on one H100.", "r²SCAN+rVV10 force constants by finite differences in the DFT code, 11 runs (100 to 103 atoms): 240 to 504 s each on 16 vCPUs (AMD EPYC, Intel Xeon, Intel Xeon 6975P-C).", "r²SCAN+rVV10 force constants by finite differences in the DFT code, 3 runs (2 to 3 atoms): 20 to 87 s each on 8 vCPUs (AMD EPYC, Intel Xeon).", "r²SCAN+rVV10 search for a saddle and its ends in the DFT code, with the learned potential PET-MAD choosing the steps, 2 runs (103 atoms): 120 to 354 s each on 16 vCPUs (AMD EPYC 9755).", "r²SCAN+rVV10 chain of points between two minima in the DFT code, with the learned potential PET-MAD choosing the steps (103 atoms): 752 s on 16 vCPUs (AMD EPYC 9755).", "rev-vdW-DF2 single points on 4 structures in the DFT code, with a search for lower electronic states (103 atoms): 113 s on 16 vCPUs (AMD EPYC).", "RPBE single points on 4 structures in the DFT code, with a search for lower electronic states (103 atoms): 125 s on 16 vCPUs (Intel Xeon).", "HSE06-D3(BJ) single points on 4 structures in the DFT code, with a search for lower electronic states (103 atoms): 55 s on one H100.", "ωB97M-V single points on 4 structures in the DFT code, with a search for lower electronic states (103 atoms): 107 s on one H100.", "single points of a molecule or a capped cluster in HSE06-D3(BJ), ωB97M-V, r²SCAN+rVV10, in a triple-zeta basis, in the DFT code, 10 runs (2 to 11 atoms): 3 to 12 s each on 8 vCPUs (AMD EPYC, AMD EPYC 9755).", "CCSD(T) of a molecule or a capped cluster in a triple-zeta basis, with MP2 in a quadruple-zeta one, in the DFT code, 4 runs (2 to 9 atoms): 3 to 34 s each on 8 vCPUs (AMD EPYC).", "CCSD(T) of a molecule or a capped cluster in a triple-zeta basis, with MP2 in a quadruple-zeta one, in the DFT code, 6 runs (8 to 11 atoms): 23 to 45 s each on 16 vCPUs (AMD EPYC 9755, Intel Xeon 6975P-C)."]}